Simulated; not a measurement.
{"formula": "PbZrO3", "space_group": "Pm-3m", "property": "refractive index and optical absorption", "method": {"name": "r²SCAN with spin–orbit coupling, by independent particles, with the shift that would give HSE06's gap without the coupling, and without excitons, local fields or phonons", "program": "dft", "known_error": "In our tests it missed 15 measured gaps of compounds of Tl, Pb or Bi by 0.4 eV on average, mostly too low, and eight refractive indices were 4% too high."}, "notes": ["Each transition is smeared by 0.1 eV, which limits how well an onset is placed.", "The remaining notes are on the crystal's structure and ground state.", "The gap in r²SCAN is typically 20 to 30% too narrow, by our tests.", "With spin–orbit coupling a gap in r²SCAN is usually too narrow, so it needn't be nearer the real one than the gap without."], "caution": "The crystal's structure or ground state is in some doubt; see the notes after the results.", "values": {"refractive_index_at_long_wavelengths": 2.46, "electronic_permittivity": 6.07, "refractive_index_at_589_nm": 2.6, "abbe_number": 13, "onset_of_direct_absorption_at_1_per_μm_eV": 3.09, "onset_above_band_gap_eV": 0.0, "onset_of_direct_absorption_at_10_per_μm_eV": 3.68, "direct_absorption_at_589_nm_per_μm": 0, "efficiency_of_an_ideal_solar_cell_0.5_μm_thick_by_direct_absorption_percent": 3.5}, "measured": ["Measured on PbZrO3 (Pbam): electronic permittivity 4.8.", "Measured on PbZrO3 (Pbam): refractive index 2.18 (at 589 nm, middle principal value)."], "structure": {"cell": {"a": 4.16}, "sites": [["Pb", "1a", 0, 0, 0], ["Zr", "1b", 0.5, 0.5, 0.5], ["O", "3c", 0, 0.5, 0.5]], "relaxed_in": "r²SCAN", "starting_structure": "a calculated one from the Materials Project"}, "ground_state": {"method": "r²SCAN", "program": "dft", "energy_above_hull_meV_per_atom": 92, "magnetic_order": "none"}, "notes_on_the_results": {"notes": ["Every transition is moved up by 0.60 eV, which without the coupling would make the least direct gap 3.48 eV, as in HSE06. The coupling narrows r²SCAN's least direct gap by 0.40 eV, to 2.49 eV, which the shift makes 3.09 eV. The band gap is taken as 3.09 eV too, since the change in r²SCAN's would leave the one in HSE06 at 3.11 eV, above that direct gap.", "Up to 10 eV, the mean ε₂, smoothed, has peaks of 11 at 4.7 eV, 8.8 at 6.5 eV and 9.9 at 7.5 eV.", "Sunlight (AM1.5G) offers 1.4 mA/cm² above the band gap of 3.09 eV, of which a film 500 nm thick on a mirror, with no reflection at its front, absorbs 1.4. With only the radiative loss of a perfect absorber with that gap, a film's efficiency would be 3.5%.", "Without the coupling, by the same functional and shift, absorption would reach 1 per μm at 3.48 eV, which is at its band gap of 3.48 eV; the index at 589 nm would be 2.51; the Abbe number would be 17.6; a film's efficiency would be 1.3%.", "The remaining notes are on the crystal's structure and ground state.", "Another structure of this formula, a measured one (COD 2003071) in space group Pbam, lies 58 meV per atom below the crystal."]}, "run_times": {"this_property": ["r²SCAN single point (5 atoms, 128 k-points): 1 s on 4 vCPUs (AMD EPYC).", "HSE06 single point with band energies (5 atoms, 128 k-points, bands at 1 k-point): 13 s on 16 vCPUs (AMD EPYC).", "r²SCAN+SOC single point with band energies (5 atoms, 128 k-points, with a search for the band edges): 18 s on 4 vCPUs (AMD EPYC).", "r²SCAN+SOC single point with independent-particle optics (5 atoms, 256 k-points, 16,384-point k-mesh for the optics, 44 empty bands): 96 s on 16 vCPUs (AMD EPYC).", "r²SCAN single point with independent-particle optics, 2 runs (5 atoms, 256 k-points, 22 empty bands): 9 s and 22 s (16,384-point k-mesh for the optics) on 4 vCPUs (AMD EPYC).", "Together these used 32 vCPU-minutes."]}}